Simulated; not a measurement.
{"formula": "Tl2Cr2GeTe6", "space_group": "C2/m", "property": "relaxed structure and formation energy", "method": {"name": "r²SCAN+rVV10", "program": "our DFT code"}, "notes": ["A learned potential took the relaxation's first steps, and DFT finished it. No distortion of lower symmetry was looked for, except any that an order of spins or orbitals brings, so the crystal may be unstable against one.", "The values with spin–orbit coupling rest on a further run, with no atom moved and the spins started along c. All the others leave it out. In our tests on six compounds, our DFT code and VASP differed by 0.01 eV per atom on average in the coupling's effect on the formation energy.", "The hull is built from a list of measured and predicted phases of these elements, in the same method. Most of those were relaxed by a learned potential and then loosely by DFT, which in a few left the potential's cell as it was.", "In our tests the cohesive energies of 22 transition metals missed by 0.4 eV per atom on average, and a compound carries its elements' errors in proportion.", "Without spin–orbit coupling, which lowers free atoms of Tl, Pb, Bi and Po, the cohesive energy is too high.", "The states at the Fermi level are averaged over about 0.1 eV.", "A label such as Te1 counts that element's sites, in the structure's order.", "Our list of phases has no other structure of this formula, so none was compared.", "r²SCAN+rVV10 can give a metal moments that are too large, or that the real one lacks, and can choose the wrong order."], "structure": {"cell": {"a": 7.034, "b": 12.278, "c": 7.858, "beta": 107.35}, "sites": [["Tl", "4g", 0, 0.1599, 0], ["Cr", "4h", 0, 0.3295, 0.5], ["Ge", "2c", 0, 0, 0.5], ["Te", "4i", 0.2871, 0, 0.3057], ["Te", "8j", 0.2384, 0.1711, 0.6992]], "relaxed_in": "r²SCAN+rVV10", "before_relaxation": {"source": "a calculated one from the Alexandria database", "space_group": "C2/m", "cell": {"a": 7.048, "b": 12.347, "c": 8.1, "beta": 106.32}, "sites": [["Tl", "4g", 0, 0.1587, 0], ["Cr", "4h", 0, 0.3304, 0.5], ["Ge", "2c", 0, 0, 0.5], ["Te", "4i", 0.293, 0, 0.313], ["Te", "8j", 0.2345, 0.1746, 0.6904]]}}, "values": {"formation_energy_eV_per_atom": -0.301, "energy_above_hull_meV_per_atom": 45, "cohesive_energy_eV_per_atom": 3.15, "band_gap_eV": 0.0, "states_at_fermi_level_per_eV_per_atom": 0.29, "unenhanced_sommerfeld_coefficient_mJ_per_K2_per_mol_of_atoms": 0.69, "density_g_per_cm3": 6.93, "volume_Å3_per_atom": 29.44, "magnetic_order": "antiferromagnetic", "kind_of_order_is_decided_in_this_method": true, "net_moment_μB_per_formula_unit": 0.0, "formation_energy_with_spin_orbit_eV_per_atom": -0.284, "band_gap_with_spin_orbit_eV": 0.0, "states_at_fermi_level_with_spin_orbit_per_eV_per_atom": 0.31, "dimensions_of_bonding": 3, "is_polar": false, "nearest_neighbours_Å": {"Cr–Te": 2.73, "Ge–Te": 2.85, "Tl–Te": 3.27}, "neighbours": {"Tl": "6 Te (2 at 3.27, 2 at 3.28 and 2 at 3.29 Å) [TlTe₆ octahedron, angles 76 to 107°]", "Cr": "6 Te (2 at 2.73, 2 at 2.75 and 2 at 2.76 Å) [CrTe₆ octahedron, angles 81 to 95°]", "Ge": "6 Te (4 at 2.85 and 2 at 2.87 Å) [GeTe₆ octahedron, angles 84 to 96°]", "Te1": "2 Cr at 2.76 Å, 1 Ge at 2.87 Å and 2 Tl at 3.29 Å", "Te2": "2 Cr at 2.73 and 2.75 Å, 1 Ge at 2.85 Å and 2 Tl at 3.27 and 3.28 Å"}, "shortest_distances_of_other_pairs_Å": {"Tl–Tl": 3.93}, "lowest_mixture_of_other_formulas": [{"formula": "TlCrTe2", "space_group": "P-3m1", "share_of_atoms": 0.485, "formation_energy_eV_per_atom": -0.432, "structure_is_from": "the Materials Project"}, {"formula": "CrGeTe3", "space_group": "R-3", "share_of_atoms": 0.303, "formation_energy_eV_per_atom": -0.301, "structure_is_from": "the Materials Project"}, {"formula": "Tl2GeTe5", "space_group": "P4/mbm", "share_of_atoms": 0.121, "formation_energy_eV_per_atom": -0.189, "structure_is_from": "the Materials Project"}, {"formula": "Tl2GeTe3", "space_group": "Pnma", "share_of_atoms": 0.091, "formation_energy_eV_per_atom": -0.247, "structure_is_from": "the Materials Project"}], "energy_above_that_mixture_meV_per_atom": 45}, "notes_on_the_results": {"notes": ["Through its 6 Te, Tl shares edges with 3 Tl, 4 Cr and 2 Ge, and corners with 4 Cr and 2 Ge. Through its 6 Te, Cr shares edges with 4 Tl, 3 Cr and 3 Ge, and corners with 4 Tl. Through its 6 Te, Ge shares edges with 4 Tl and 6 Cr, and corners with 4 Tl.", "The formation energy is relative to hcp Tl, antiferromagnetic bcc Cr, diamond Ge and trigonal Te."], "on_the_method": {"known_error": "On compounds with a large volume per atom in our tests, it missed measured formation enthalpies by 0.06 eV per atom and volumes by 1.7% on average. Its competing phases and elements may have used any of our builds. Put on one zero, their energies agreed within 0.13 meV per atom in nine of ten, but about one magnetic run in fifty ended in another state."}}, "run_times": {"relaxation_and_ground_state": ["The learned potential PET-OMat, first guess at the structure, which DFT may not use (11 atoms): 9 s on 4 vCPUs (Intel Xeon).", "Our DFT code, r²SCAN+rVV10 single point (11 atoms, 30 k-points, spin-polarised): 17 s on 4 vCPUs (Intel Xeon).", "Our DFT code, r²SCAN+rVV10 single point, 13 runs (spin-polarised): from 9 s (11 atoms, 100 k-points, light settings) to 54 s (22 atoms, 147 k-points) on 16 vCPUs, summing to 4.5 min.", "Our DFT code, r²SCAN+rVV10 relaxation, 3 runs (spin-polarised): from 55 s (22 atoms, 75 k-points, 6 steps) to 83 s (11 atoms, 294 k-points, 4 steps) on 16 vCPUs (Intel Xeon), summing to 3.3 min.", "Our DFT code, r²SCAN+rVV10 single point with band energies (22 atoms, 147 k-points, bands at 129 k-points, spin-polarised): 2.3 min on 16 vCPUs (Intel Xeon).", "Our DFT code, r²SCAN+rVV10 single point with density of states (22 atoms, 30 k-points, 240-point k-mesh for the density of states, spin-polarised): 86 s on 16 vCPUs (Intel Xeon).", "Our DFT code, r²SCAN+rVV10+SOC single point with density of states (22 atoms, 30 k-points, 240-point k-mesh for the density of states): 3.0 min on 16 vCPUs (Intel Xeon).", "Together these used 3.9 vCPU-hours."]}}